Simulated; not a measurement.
{"formula": "Sr3In8Ge3", "space_group": "Immm", "property": "optical response and colour of a metal", "method": {"name": "r²SCAN", "program": "dft", "known_error": "In our tests on 21 metals, its reflectance near 633 nm missed the measured one by 4 percentage points in the median, but by 19 to 28 in copper, TiN and AuAl₂, and in an earlier test by 38 in VN."}, "notes": ["The spectrum is that of independent particles, without local fields or spin–orbit coupling. The free electrons' damping isn't calculated, but taken as 0.1 eV. The transitions between bands are smeared by 0.1 eV, and their lifetimes, which would smooth peaks and dips, are left out.", "A reflectance is a flat surface's at normal incidence, and the colour is that of its mirror reflection in daylight. They and ε are means over polarisations. The film is free-standing and has that mean ε, and the sunlight is AM1.5G. The sphere is far smaller than the wavelength, and a value for a range is a mean over photon energy.", "The lowest plasmon is taken as the first energy at which ε₁ rises through zero with an ε₂ under 2, or under 5 if that zero is sharp. The strongest peak of energy loss can lie far higher. Over 8 eV ε₁ often grazes zero, so the plasmon can be many eV wide, and another zero could have counted. Its energy hasn't been tested against measurement."], "structure": {"cell": {"a": 5, "b": 11.169, "c": 13.468}, "sites": [["Sr", "2a", 0, 0, 0], ["Sr", "4i", 0, 0, 0.3257], ["In", "8l", 0, 0.2755, 0.1365], ["In", "8l", 0, 0.3715, 0.3419], ["Ge", "2d", 0.5, 0, 0.5], ["Ge", "4h", 0, 0.2047, 0.5]], "relaxed_in": "r²SCAN", "starting_structure": "a guess, made by putting other elements into a known structure and scaling its cell"}, "values": {"unscreened_plasma_energy_of_free_electrons_eV": 3.61, "least_unscreened_plasma_energy_over_polarisations_eV": 3.03, "polarisation_of_plasmon_and_onset": "along a", "lowest_plasmon_eV": 11.6, "interband_onset_eV": null, "reflectance_percent": {"450 nm": 67, "550 nm": 66, "633 nm": 66, "650 nm": 66}, "permittivity_at_633_nm": {"ε1": -9.6, "ε2": 27}, "interband_ε2": {"0.5 eV": 96, "0.75 eV": 69, "1 eV": 49, "1.25 eV": 41, "1.5 eV": 33, "2 eV": 26, "3 eV": 13, "5 eV": 3.8}, "plasmonic_quality_−ε1/ε2_at_633_nm": 0.36, "colour_CIELAB": {"L*": 85, "a*": 0, "b*": -1, "C*": 1}, "sunlight_absorbed_by_an_opaque_piece_percent": 32, "daylight_through_a_10_nm_film_percent": 17, "width_of_hyperbolic_range_eV": 0.0, "absorption_of_a_small_sphere_in_water_um2_per_um3": {"400 to 700 nm": 12, "700 to 1350 nm": 3.7}, "mean_interband_ε2_from_800_to_2500_nm": 55}, "ground_state": {"method": "r²SCAN", "program": "dft", "energy_above_hull_meV_per_atom": 111, "magnetic_order": "none"}, "notes_on_the_results": {"notes": ["The free electrons' plasma energy is 3.61 eV (4.5 along a, 3.0 along b and 3.2 along c). The plasmon is given for light polarised along a, where the crystal conducts best. With the transitions between bands, the lowest plasmon lies at 11.60 eV, where that polarisation's ε₁ rises through zero and ε₂, with the free electrons' part, is 0.24.", "For light polarised along a, the ε₂ of the transitions between bands is already over 1 at 0.3 eV, the lowest energy that is looked at, so no onset is given. A clear window, in which it stays under 1 just above the plasmon, is looked for only where the plasmon lies under 5 eV.", "At 633 nm, depending on the polarisation, it reflects 69% along a, 64% along b and 64% along c, a contrast of 5 points.", "The absorption of a small sphere of it in water has no strong, clear peak between 0.5 and 5 eV, but rises to 114 μm² per μm³ by 5 eV. The sphere's plasmon needs ε₁ near −3.5 and a small ε₂."]}, "run_times": {"this_property": ["r²SCAN single point with independent-particle optics (14 atoms, 160 k-points, 80-point k-mesh for the optics, 207 bands, k·p interpolation between the k-points): 5.1 min on 4 vCPUs (Intel Xeon)."]}}